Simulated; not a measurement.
{"formula": "Ga14AlSn", "space_group": "P4/mmm", "property": "electric field gradients and quadrupole couplings", "method": {"name": "r²SCAN", "program": "dft", "known_error": "In our tests on 74 crystals, 83 quadrupole couplings of various elements lay typically 10% from the measured ones, and within 25% four times in five, though small ones can be far off."}, "notes": ["The gradients are for atoms at rest. Vzz is the tensor's principal value of largest size. A coupling is the size of eQVzz/h, for the isotope's tabulated quadrupole moment Q (Stone, IAEA, INDC(NDS)-0833, 2021). A site's number counts its element's sites in the structure's order.", "Spin–orbit coupling is left out, which can move the gradients at and beside Sn. In our tests it moved some heavy elements' by next to nothing, and Bi's in Bi₂Se₃ by over half.", "The remaining notes are on the crystal's structure and ground state.", "r²SCAN puts grey tin, the reference for Sn, about 0.1 eV per atom too far below white tin, the metal (against the real difference in Mehl et al., arXiv:2010.07168). So a metal's formation energy can be about 0.1 eV too high for each Sn atom, as our fit to measured intermetallics also finds, with a wide scatter. That changes its energy above the hull only where elemental Sn is a competing phase."], "caution": "Some of these results are doubtful; see the notes after them.", "values": {"sites": {"Ga1": {"Vzz_1e21_V_per_m2": 0.65, "asymmetry": 0.0, "isotope": "69Ga", "quadrupole_coupling_size_MHz": 2.7, "highest_NQR_line_MHz": 1.35}, "Ga2": {"Vzz_1e21_V_per_m2": 2.02, "asymmetry": 0.0, "isotope": "69Ga", "quadrupole_coupling_size_MHz": 8.37, "highest_NQR_line_MHz": 4.19}, "Ga3": {"Vzz_1e21_V_per_m2": 3.7, "asymmetry": 0.69, "isotope": "69Ga", "quadrupole_coupling_size_MHz": 15.3, "highest_NQR_line_MHz": 8.24}, "Ga4": {"Vzz_1e21_V_per_m2": 1.47, "asymmetry": 0.48, "isotope": "69Ga", "quadrupole_coupling_size_MHz": 6.08, "highest_NQR_line_MHz": 3.16}, "Ga5": {"Vzz_1e21_V_per_m2": 1.44, "asymmetry": 0.39, "isotope": "69Ga", "quadrupole_coupling_size_MHz": 5.97, "highest_NQR_line_MHz": 3.06}, "Al": {"Vzz_1e21_V_per_m2": 0.56, "asymmetry": 0.0, "Vzz_axis": "along c", "isotope": "27Al", "quadrupole_coupling_size_MHz": 1.99, "highest_NQR_line_MHz": 0.598}, "Sn": {"Vzz_1e21_V_per_m2": 5.86, "asymmetry": 0.0}}}, "structure": {"cell": {"a": 5.752, "c": 8.899}, "sites": [["Ga", "1a", 0, 0, 0], ["Ga", "1c", 0.5, 0.5, 0], ["Ga", "2e", 0, 0.5, 0.5], ["Ga", "2f", 0, 0.5, 0], ["Ga", "8r", 0.2441, 0.2441, 0.2441], ["Al", "1b", 0, 0, 0.5], ["Sn", "1d", 0.5, 0.5, 0.5]], "relaxed_in": "r²SCAN", "starting_structure": "a calculated one from the Alexandria database"}, "ground_state": {"method": "r²SCAN", "program": "dft", "energy_above_hull_meV_per_atom": 161, "magnetic_order": "none"}, "notes_on_the_results": {"notes": ["At Al, a coarser mesh of k-points changes the gradient by 6%.", "By Löwdin's projections, Al's p orbital along the axis of Vzz holds 0.56 electrons, and the two across it 0.59 each on average. These counts move charge from anions to cations, so they compare only between sites with like neighbours, and to about 0.03 electron. In our tests an imbalance of under 0.2 electron followed the gradient poorly.", "At Ga1, Ga2, Ga3, Ga4, Ga5 and Sn, a coarser mesh of k-points may change the gradient by up to a quarter, or by 0.04 × 10²¹ V/m² where it is small."]}, "run_times": {"this_property": ["r²SCAN single point with electric field gradients (16 atoms, 640 k-points): 7 s on 16 vCPUs (AMD EPYC).", "r²SCAN single point with electric field gradients (16 atoms, 294 k-points): 54 s on 4 vCPUs (Intel Xeon).", "r²SCAN single point (16 atoms, 720 k-points): 31 s on 16 vCPUs (Intel Xeon).", "Together these used 14 vCPU-minutes."]}}